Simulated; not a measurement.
{"property": "capture of carriers at a defect's level", "host": "wurtzite AlN", "formula": "AlN", "space_group": "P6_3mc", "defect": "Mg on a site of Al next to Sc on a site of Al", "symbol": "Mg_Al–Sc_Al", "level": "(0/-1)", "series": ["Capture at the levels of Mg_Al–Sc_Al in wurtzite AlN", "Capture at the (0/-1) level of Mg_Al in wurtzite AlN, alone and with a neighbouring defect", "Capture at the (0/-1) level of Sc_Al in wurtzite AlN, alone and with a neighbouring defect"], "method": "Every value is calculated by DFT, and not measured, in our plane-wave PAW DFT code. Each is under its method's name: the screened hybrid HSE06; DD-r²SCAN, which is r²SCAN with a share of 1/ε∞ = 0.236 of unscreened exact exchange; the middle-range hybrid HISS; or plain r²SCAN, whose gap is too narrow. The cell has 160 sites, on r²SCAN's lattice, with one mean-value k-point and smooth cutoffs centred on 480 eV (HSE06 and HISS) and 510 eV (DD-r²SCAN and r²SCAN). Each charge's start came from a search of many sites, shapes and spins in r²SCAN and HSE06, on an earlier build. HSE06 relaxed those starts. To find two states that a downhill path joins, one charge's structure is then given the other charge and relaxed. Each method relaxed both states at those spins, and followed each along the line through the minima, with closed shells kept unpolarised. Lower electronic states were searched for at both minima's structures, and not at the other points. The points take a looser SCF tolerance than the default, which moved a test's energy by under 0.2 meV. Where the carrier leaves its orbital on the defect, the difference of the two curves is extended as a straight line. Levels have Kumagai and Oba's correction (Phys. Rev. B 89, 195205), and count from that method's own band edges. The ions beyond the cell are added, as a second vibration that a point charge displaces, to the relaxation energies, Huang–Rhys factors, light, barriers and cross-sections. Cross-sections follow Alkauskas, Yan and Van de Walle (Phys. Rev. B 90, 075202), on each method's anharmonic curves. All take HSE06's electron–phonon coupling with the bands within 26 meV of the edge, uncorrected for the cell's charge, and a point charge's Sommerfeld factor at HSE06's harmonic mean mass. That analysis is by our own code. There is no spin–orbit coupling, dispersion term, vibrational entropy or narrowing of the gap by vibrations.", "lab_check": {"result": "This kind missed most of the marks that were set before it was compared with measurements. Only its levels passed. The figures are HSE06's, mostly for Si, Ge and GaN, and no gate oxide or silicon nitride was checked.", "levels": "Passed in HSE06 and DD-r²SCAN, and missed in the other two. 55 of 57 were found, and missed by 0.13 eV on average (10% of the gap), and by up to 0.67. DD-r²SCAN's missed by 0.13, HISS's by 0.18 and r²SCAN's by 0.28. Differences within a host missed by 0.14 eV, which is 90% of their mean size, though those over 0.2 eV had the right sign in 93% of pairs. The only three in oxides (Ga₂O₃ and ZnO) were all about 0.4 eV too shallow (34 to 71% of their depth). HSE06's gaps of GaN and AlN are 8% too narrow, and the other hybrids' 5 to 16% too wide. Oxides' gaps may be further off.", "relaxation_energies": "Missed. 20 were too large by 0.17 eV on average (53% of the measured mean), as an offset and not a factor, and the other hybrids' were larger still. In GaN about 0.07 eV of that comes from how the measured ones are defined. Changes within a host were good to 28%, and those over 0.1 eV had the right sign in 96% of pairs. Ten phonon energies were 37% too low, largely as they leave out the ions beyond the cell.", "light": "Missed. All 16 energies were too low, by 0.45 eV on average (17%; DD-r²SCAN's missed by 12% and HISS's by 11%) and by up to 1.3 in ZnO, though changes over 0.2 eV within a host all had the right sign. Ten widths in GaN were within 11% on average, but their order was unreliable.", "cross_sections": "Missed badly. 30 of 44 got a value. The 16 that release under three times their relaxation energy were off by a median factor of 10, and by up to 10⁵. The other 14 were off by a median factor of about 6,000, and by up to 10¹⁰ or more, nearly all too low, as were all 7 at attractive centres.", "barriers": "Missed. The cross-sections' own had a value for only 11, which missed by 0.02 eV on average, or as much as their size. Of the 16 classical barriers on the curves, 8 were under 0.1 eV, and the rest were 0.12 to 2.3 eV. So a high barrier or a small cross-section here doesn't show that the real capture is slow."}, "known_error": "A random sample, of 69 levels of 25 defects, was repeated in HSE06 in a cell about twice as large, at one k-point. In gaps over 2 eV the levels moved by 0.3% of the gap on average, the relaxation energies by 1.5% of their mean and the barriers by 5% of theirs. In narrower gaps those were 1.3%, 7% and 27%, the last mostly in a few cases. Cross-sections typically moved under twofold, but at worst by over 10⁵ (in Ge). By the later, fuller set of those repeats, about one in nine distances between the minima, and one in seven Huang–Rhys factors, moved by 10% or more. Searching 26 crossings in all coordinates changed their barriers by about 20% of their mean, and lowered 5 by over 0.1 eV. In a small cell, VASP's HSE06 repeated 172 sums of the two relaxation energies to 0.3% of their mean in the wider gaps, and to 0.5% in the narrower. In one more it ended in another electronic state, and was 55% higher. A barrier that rests on an extended curve is rough. Searching 61 defects again, with three times the random moves, found a lower state at 7 of their 183 stable charges (4%).", "definitions": "Q is the mass-weighted distance along the straight line from the higher charge's minimum (x = 0) to the lower's (x = 1). A charge's relaxation energy is its energy at the other's structure above its own minimum. Its phonon energy is from the cell's curvature along Q about that minimum, and its Huang–Rhys factor counts the phonons in its relaxation. A barrier on the curves is the least classical energy at which the two states meet, with the carrier at its band's edge. Tunnelling or a crossing off the line can make a real activation energy far lower, and a repulsive centre's field adds to it. Marcus's is (released − λ)²/4λ, for the mean relaxation energy λ, where the two are within twofold. A capture is inverted if it releases more than the final charge's relaxation energy. Light's energies are vertical ones, between the level and that band's edge. They're given where they lie in the gap and both charges keep the carrier on the defect, and don't show that it glows. A width is at half height, for a Gaussian. It takes one vibration along the line for all those in the cell, and so is narrower than they would give wherever soft and stiff ones both take part. A cross-section is for direct capture by many phonons alone, into one final structure, and is the coefficient over √(3kT/m), with the density-of-states mass. It leaves out capture through excited or hydrogen-like states, other vibrations, Auger capture and light, so a real one can be far larger. The carrier is taken to be in its band, though many oxides trap holes by themselves. A host's atom between the sites, with an empty site beside it, has sometimes just swung aside by about 1 Å, with its bonds whole. A small v is a vacancy.", "band_gap_eV": {"HSE06": 5.59, "DD-r²SCAN": 6.65, "HISS": 6.62, "r²SCAN": 4.91}, "level_above_valence_band_eV": {"HSE06": 0.7, "DD-r²SCAN": 1.19, "HISS": 1.09, "r²SCAN": 0.33}, "distance_between_the_minima_u½Å": {"HSE06": 1.1, "DD-r²SCAN": 1.19, "HISS": 1.27, "r²SCAN": 0.82}, "longest_move_of_an_atom_Å": {"HSE06": 0.11, "DD-r²SCAN": 0.13, "HISS": 0.15, "r²SCAN": 0.07}, "part_of_each_relaxation_energy_from_ions_beyond_the_cell_eV": 0.2, "states": [{"charge": 0, "net_spin_μB": 1, "structure_in_HSE06": "One Sc lies on a 4-fold site of Al, with 4 N at 2.04 to 2.05 Å. One Mg lies on a 4-fold site of Al, with 4 N at 1.99 to 2.21 Å. Those two atoms are 3.06 Å apart.", "relaxation_is_a_rough_one_from_an_extended_curve_in": "r²SCAN", "relaxation_energy_eV": {"HSE06": 0.56, "DD-r²SCAN": 0.7, "HISS": 0.82, "r²SCAN": 0.36}, "phonon_energy_meV": {"HSE06": 54, "DD-r²SCAN": 56, "HISS": 57, "r²SCAN": 47}, "Huang_Rhys_factor": {"HSE06": 8.6, "DD-r²SCAN": 11.0, "HISS": 13.0, "r²SCAN": 5.2}}, {"charge": -1, "net_spin_μB": 0, "structure_in_HSE06": "One Sc lies on a 4-fold site of Al, with 4 N at 2.01 to 2.05 Å. One Mg lies on a 4-fold site of Al, with 4 N at 2.02 to 2.04 Å. Those two atoms are 3.13 Å apart.", "relaxation_energy_eV": {"HSE06": 0.77, "DD-r²SCAN": 0.9, "HISS": 0.98, "r²SCAN": 0.5}, "phonon_energy_meV": {"HSE06": 65, "DD-r²SCAN": 67, "HISS": 67, "r²SCAN": 63}, "Huang_Rhys_factor": {"HSE06": 11.0, "DD-r²SCAN": 12.0, "HISS": 14.0, "r²SCAN": 6.6}}], "electron_capture": {"reaction": "Mg_Al–Sc_Al(0) + e⁻ → Mg_Al–Sc_Al(-1)", "centre": "neutral", "energy_released_eV": {"HSE06": 4.9, "DD-r²SCAN": 5.46, "HISS": 5.53, "r²SCAN": 4.58}, "barrier_on_the_curves_eV": {"HSE06": "over 2.5", "DD-r²SCAN": "over 2.5", "HISS": "over 2.5", "r²SCAN": "over 2.5"}, "Marcus's_barrier_eV": {"HSE06": "over 2.5", "DD-r²SCAN": "over 2.5", "HISS": "over 2.5", "r²SCAN": "over 2.5"}, "emitted_light_eV": {"HSE06": 4.13, "DD-r²SCAN": 4.56, "HISS": 4.54, "r²SCAN": 4.07}, "its_width_at_0_K_eV": {"HSE06": 0.59, "DD-r²SCAN": 0.62, "HISS": 0.64, "r²SCAN": 0.51}, "absorbed_light_that_frees_the_carrier_eV": {"HSE06": 5.46, "DD-r²SCAN": 6.16, "HISS": 6.35}, "doubts_on_the_cross_section": "In HSE06 the capture releases over three times its relaxation energy, where one vibration gives far too little, and other routes usually take over.", "direct_multiphonon_cross_section_at_300_K_cm²": {"HSE06": "under 1e-24", "DD-r²SCAN": "under 1e-24", "HISS": "under 1e-24", "r²SCAN": "under 1e-24"}, "in_HSE06": {"coupling_eV_per_u½Å": 0.0078, "coupling_taken_at": "Mg_Al–Sc_Al(-1)", "Sommerfeld_factor_at_300_K": 1.0}}, "hole_capture": {"reaction": "Mg_Al–Sc_Al(-1) + h⁺ → Mg_Al–Sc_Al(0)", "centre": "attractive", "energy_released_eV": {"HSE06": 0.7, "DD-r²SCAN": 1.19, "HISS": 1.09, "r²SCAN": 0.33}, "barrier_rests_on_an_extended_curve_in": "HSE06, DD-r²SCAN, HISS and r²SCAN", "barrier_on_the_curves_eV": {"HSE06": 0.01, "HISS": 0.03, "r²SCAN": 0.0}, "Marcus's_barrier_eV": {"HSE06": 0.0, "DD-r²SCAN": 0.05, "HISS": 0.01, "r²SCAN": 0.01}, "emitted_light_eV": {"HSE06": 0.13, "DD-r²SCAN": 0.49, "HISS": 0.27}, "absorbed_light_that_frees_the_carrier_eV": {"HSE06": 1.47, "DD-r²SCAN": 2.08, "HISS": 2.07, "r²SCAN": 0.83}, "doubts_on_the_cross_section": "A value over 2.7e-14 cm² passes what s-wave scattering allows at 300 K, so it only shows that the capture is very fast.", "direct_multiphonon_cross_section_at_300_K_cm²": {"HSE06": 9.6e-13, "DD-r²SCAN": 1.7e-13, "HISS": 7.7e-13, "r²SCAN": 7.1e-13}, "its_range_among_the_hybrids_in_decades": 0.8, "in_HSE06": {"coupling_eV_per_u½Å": 0.13, "coupling_taken_at": "Mg_Al–Sc_Al(0)", "Sommerfeld_factor_at_300_K": 16.0, "coefficient_at_300_K_cm³_per_s": 8.9e-06, "cross_section_cm²": {"150 K": 1.9e-12, "450 K": 6.4e-13}, "its_activation_energy_near_300_K_eV": -0.03}}, "agreement_between_methods": {"the_level_lies": {"in the gap's lower half": "HSE06, DD-r²SCAN, HISS and r²SCAN"}, "the_lower_barrier_on_the_curves_is": {"the hole's": "HSE06, DD-r²SCAN, HISS and r²SCAN"}, "the_electron's_capture_is": {"inverted": "HSE06, DD-r²SCAN, HISS and r²SCAN"}, "the_hole's_capture_is": {"inverted": "HSE06, DD-r²SCAN and HISS", "not inverted": "r²SCAN"}, "range_of_λ_among_the_hybrids_as_percent_of_its_mean": 30}, "atoms_in_HSE06": {"orbital_that_takes_the_carrier": "By Löwdin's projections at x = 0.5 and one k-point, which can make like atoms differ, it has 51% on N7 (mostly p), 9% on N2 (mostly p), 6% on N9 (mostly p), 6% on N8 (mostly p) and 5% on N10 (mostly p), and 5% on the half of the atoms that is furthest from the defect.", "bonds_and_near_distances_that_change_most_Å_from_0_to_-1": ["N7–Mg1 2.210 → 2.041", "Al1–N7 1.912 → 1.844", "Al2–N7 1.910 → 1.844", "Al3–N7 1.904 → 1.848", "N2–Sc1 2.052 → 2.013", "N3–Mg1 1.989 → 2.026"], "columns": "atom | place at x = 0, in Å from the defect's middle | move to x = 1, in Å | moments at x = 0 and 1, in μB | Bader charges likewise", "nearest_atoms": ["Sc1 | 0.80 0.47 -1.22 | -0.01 -0.01 -0.01 | 0.01 0.00 | 1.93 1.92", "Mg1 | -0.80 -0.47 1.22 | 0.02 0.01 0.11 | 0.03 0.00 | 1.68 1.68", "N1 | -2.44 0.53 0.70 | 0.01 0.00 -0.02 | 0.03 0.00 | -2.45 -2.47", "N2 | 0.89 0.51 0.83 | 0.02 0.01 -0.05 | 0.07 0.00 | -2.26 -2.30", "N3 | -0.77 -2.38 0.70 | 0.00 0.01 -0.02 | 0.03 0.00 | -2.45 -2.47", "N4 | 2.48 -0.52 -1.81 | 0.00 0.00 -0.01 | 0.00 0.00 | -2.34 -2.35", "N5 | 0.79 2.42 -1.81 | 0.00 0.00 -0.01 | 0.00 0.00 | -2.34 -2.35", "N6 | -0.90 -0.52 -1.77 | -0.01 -0.01 -0.03 | 0.00 0.00 | -2.35 -2.35", "N7 | -0.76 -0.44 3.43 | -0.01 -0.01 -0.06 | 0.57 0.00 | -1.93 -2.47", "Al1 | -0.76 -2.31 3.81 | 0.00 0.08 0.01 | 0.02 0.00 | 2.48 2.48", "Al2 | -2.38 0.50 3.81 | 0.07 -0.04 0.01 | 0.02 0.00 | 2.48 2.48", "Al3 | 0.86 0.50 3.80 | -0.07 -0.04 0.01 | 0.02 0.00 | 2.48 2.48", "N8 | -2.31 0.46 5.70 | -0.01 0.01 0.02 | 0.05 0.00 | -2.45 -2.49", "N9 | -0.76 -2.24 5.71 | 0.00 -0.02 0.02 | 0.05 0.00 | -2.45 -2.49", "N10 | 0.80 0.46 5.70 | 0.01 0.01 0.02 | 0.04 0.00 | -2.45 -2.49"]}, "curves_in_HSE06": {"columns": "x | Q in u½Å | the cell's energy in eV above its own minimum, of Mg_Al–Sc_Al(0) | of Mg_Al–Sc_Al(-1). Brackets mark a point that the curve leaves out, as one charge's electrons are changing their state there or before it, and a dash one that wasn't obtained.", "points": ["-2.50 | -2.74 | 2.591 | 5.999", "-1.82 | -2.00 | 1.394 | 4.063", "-1.19 | -1.31 | 0.600 | 2.546", "-0.59 | -0.65 | 0.147 | 1.389", "0.00 | 0.00 | 0.000 | 0.569", "0.25 | 0.27 | 0.025 | 0.325", "0.50 | 0.55 | 0.099 | 0.147", "0.75 | 0.82 | 0.216 | 0.037", "1.00 | 1.10 | 0.364 | 0.000", "1.49 | 1.63 | (0.676) | 0.149", "1.97 | 2.16 | – | 0.614", "2.44 | 2.68 | – | 1.417", "2.92 | 3.20 | – | 2.622"]}, "host_crystal": {"primitive_cell_Å": ["3.1071 0.0000 0.0000", "-1.5536 2.6908 0.0000", "0.0000 0.0000 4.9789"], "supercell_matrix": [[-4, 0, 0], [1, -2, 2], [2, 5, 0]], "nearest_image_Å": 12.4, "means_over_directions_in_r²SCAN": {"optical_permittivity": 4.24, "static_permittivity": 8.23, "mean_longitudinal_optical_phonon_meV": 113}, "masses_of_one_band_and_valley_in_HSE06": {"electron": {"density_of_states": 0.3, "harmonic_mean": 0.3}, "hole": {"density_of_states": 1.6, "harmonic_mean": 0.64}}}, "run_times": ["HSE06 relaxation and search for lower electronic states in our DFT code, 3 runs (160 atoms): 20 to 25 s each on one H100.", "HSE06 in our DFT code: both charges' relaxations, the points of both curves, and the searches for lower electronic states (160 atoms): 126 s on one H100.", "HSE06 relaxation of the perfect supercell, and band edges in the primitive cell, in our DFT code (160 atoms): 16 s on one H200.", "HSE06 electron–phonon couplings with the band edges in our DFT code (160 atoms): 80 s on one H100.", "DD-r²SCAN in our DFT code: both charges' relaxations, the points of both curves, and the searches for lower electronic states (160 atoms): 140 s on one H100.", "DD-r²SCAN relaxation of the perfect supercell, and band edges in the primitive cell, in our DFT code (160 atoms): 17 s on one H200.", "HISS in our DFT code: both charges' relaxations, the points of both curves, and the searches for lower electronic states (160 atoms): 193 s on one H100.", "HISS relaxation of the perfect supercell, and band edges in the primitive cell, in our DFT code (160 atoms): 34 s on one H200.", "r²SCAN in our DFT code: both charges' relaxations, the points of both curves, and the searches for lower electronic states (160 atoms): 626 s on 32 vCPUs (Intel Xeon Platinum 8375C).", "r²SCAN relaxation of the perfect supercell, and band edges in the primitive cell, in our DFT code (160 atoms): 12 s on one H200."]}